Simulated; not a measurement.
{"formula": "MgFeIrO6", "space_group": "P-31c", "property": "band gap", "method": {"name": "HSE06, without phonons or spin–orbit coupling", "program": "dft", "known_error": "In our tests HSE06 and r²SCAN disagreed on which magnets are half-metals, as on Co₂MnSi and Co₂FeSi, and we have no test of one spin's gap against measurement."}, "notes": ["HSE06 exaggerates a metal's splitting of the spins, and can make a half-metal of one that really has no such gap, or no moments.", "The calculation keeps the crystal's symmetry, so it could miss a gap that needs orbitals or charges to order, or atoms to pair.", "Spin–orbit coupling, which is left out, can open a gap in a partly filled 4d or 5d shell.", "An atomic sphere holds only a third to three quarters of a 4d or 5d ion's spin.", "The remaining notes are on the crystal's structure and ground state.", "The magnetic orders were compared without spin–orbit coupling, which is strong on Ir, and can change which is lowest.", "r²SCAN+U can choose the wrong magnetic order, or give one to a crystal that really has none."], "caution": "The crystal's structure or ground state is in some doubt; see the notes after the results.", "structure": {"cell": {"a": 4.996, "c": 8.608}, "sites": [["Mg", "2c", "1/3", "2/3", 0.25], ["Fe", "2b", 0, 0, 0], ["Ir", "2d", "2/3", "1/3", 0.25], ["O", "12i", 0.0205, 0.3509, 0.6265]], "relaxed_in": "r²SCAN+U (U = 2.5 eV on Fe)", "starting_structure": "a calculated one from the Alexandria database"}, "values": {"band_gap_eV": 0.0, "gap_of_one_spin_eV": 1.07, "sizes_of_the_largest_moments_within_atomic_spheres_μB": {"Fe": 4.01, "Ir": 0.78}}, "ground_state": {"method": "r²SCAN+U", "program": "dft", "energy_above_hull_meV_per_atom": 122, "band_gap_eV": 0.0, "band_gap_with_spin_orbit_eV": 0.0, "magnetic_order": "ferrimagnetic"}, "notes_on_the_results": {"notes": ["The valence and conduction bands overlap, by at least 0.40 eV.", "It is a half-metal in HSE06: the majority spin has a gap of 1.07 eV, with the Fermi level about 0.5 eV above the gap's lower edge.", "In r²SCAN+U it isn't a half-metal.", "The remaining notes are on the crystal's structure and ground state.", "The crystal comes out as a metal with its U, which suits insulators: a U favours moments, and an order of charges or orbitals that would open a gap can be missed.", "Spin–orbit coupling takes the ground state's density of states at the Fermi level from 0.28 to 0.35 per eV per atom."]}, "run_times": {"this_property": ["HSE06 single point with band energies, 2 runs (18 atoms, 96 k-points, bands at 4 k-points, spin-polarised): 4.3 to 4.4 min each on 16 vCPUs (AMD EPYC).", "PBEsol+U single point, 4 runs (18 atoms, 18 k-points, spin-polarised): 8 to 20 s each on 4 vCPUs (AMD EPYC), summing to 54 s.", "PBEsol+U search for the lowest filling of the orbitals (18 atoms, 18 k-points, spin-polarised, light settings): 25 s on 4 vCPUs (AMD EPYC).", "Together these used 2.4 vCPU-hours."]}}